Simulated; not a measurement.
{"formula": "Na4Np3VS8", "space_group": "R-3m", "property": "magnetic ground state among collinear orders", "method": {"name": "r²SCAN", "program": "dft", "known_error": "On compounds of Ce, Yb and the actinides in our tests, it told rightly whether a magnet has a net moment or is an antiferromagnet in 29 of 41, and gave moments to 30 of 43 that have no magnetic order."}, "notes": ["The moments are spins alone, and a site's is that within a sphere whose radius is about 0.4 of its atom's shortest bond.", "A label such as S1 counts that element's sites, in the structure's order.", "The values with spin–orbit coupling rest on a further run, with no atom moved and the spins started along c. All the others leave it out. A small change in an actinide's spin doesn't show that the coupling matters little.", "The polarisation is averaged over about 0.1 eV.", "A partly filled 5f shell has several states in r²SCAN, and a calculation can end in one that is up to 0.1 eV per atom above the lowest, with another gap and another ranking of the magnetic orders.", "The moments on neptunium are the spins alone, without the orbital moment, which opposes the spin and is usually as large or larger. The real moments on neptunium, and their order, may be quite different, or they may vanish.", "The fillings of the 5f orbitals in these states weren't compared, so some of the difference between them may not be a coupling of the spins.", "In our tests r²SCAN made most magnetic metals' net moments too large, a few by over half. A weak moment can be several times too large, and even a large one may not be real.", "Without a U, r²SCAN can turn an insulating sulfide or selenide with moments into a metal, as r²SCAN did GaV₄S₈ in our tests, though most such metals had no gap in HSE06 either."], "caution": "Some of these results are doubtful; see the notes after them.", "values": {"magnetic_order": "ferrimagnetic", "kind_of_order_is_decided_in_this_method": false, "net_moment_μB_per_formula_unit": 8.0, "magnetisation_T": 0.26, "site_moments_μB": {"Np": 3.39, "V": -2.45, "S1": -0.05, "S2": -0.04}, "spin_polarisation_at_fermi_level_percent": 99, "whole_band_gap_of_the_insulating_spin_eV": 1.8, "with_spin_orbit": {"sizes_of_spin_moments_μB": {"Np": 3.23, "V": 2.45}, "net_spin_moment_μB_per_formula_unit": 7.61}, "without_it_on_the_same_k_points": {"sizes_of_spin_moments_μB": {"Np": 3.38, "V": 2.45}, "net_spin_moment_μB_per_formula_unit": 8.0}}, "structure": {"cell": {"a": 7.895, "c": 19.971}, "sites": [["Na", "3a", 0, 0, 0], ["Na", "9e", 0.5, 0, 0], ["Np", "9d", 0.5, 0, 0.5], ["V", "3b", 0, 0, 0.5], ["S", "6c", 0, 0, 0.2453], ["S", "18h", 0.1607, 0.8393, 0.5751]], "relaxed_in": "r²SCAN", "starting_structure": "a calculated one from the Alexandria database"}, "ground_state": {"method": "r²SCAN", "program": "dft", "energy_above_hull_meV_per_atom": 20}, "notes_on_the_results": {"notes": ["By their coarse meshes of k-points, the list's energies can be several meV off.", "The magnetic order is undecided, since the lowest states are too close to rank with confidence. One of them has opposed spins and no net moment, and the values are for another. Spins are opposed in all of the Np–V pairs at 3.95 Å.", "No state is clearly lower than this one, of those found from seven collinear starts. The list's distances and energies, per Np or V atom, are from rougher runs with fewer k-points, on the structure relaxed from parallel spins. With the two compared states relaxed and with the full k-points, this state lies 101 meV per Np or V atom below parallel spins. The list leaves out further states, from −73 up.", "The ground state's Fermi level lies about 0.3 eV below a gap of about 0.5 eV, with 1 hole between them for every 16 atoms. It is a half-metal, with its gap in the minority spin. r²SCAN puts the filled 5f levels of neptunium too high and the empty ones too low, which can close a gap, and then makes its magnetic order and spin polarisation unreliable."]}}